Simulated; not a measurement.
{"formula": "RbPoO2(OH)", "space_group": "P-1", "property": "Bader charges", "method": {"name": "r²SCAN, with Bader's analysis of the density", "program": "our DFT code", "known_error": "In our tests on over 100 crystals, our DFT code's and VASP's mean charges of an element differed by 0.01 e in the median, and by about 0.3 e at most, in perchlorates, where our DFT code's match a calculation with all the electrons."}, "notes": ["Sites are numbered by element in the order of the structure's list, and are given only where an element's atoms differ by 0.05 e or more.", "A Bader charge is not an oxidation state: in a salt it's usually smaller, and in an alloy it also counts how the atoms share the space.", "Our own script averages the atoms' charges, and gives any maximum of the density on a bond between two like atoms of a non-metal or metalloid to those atoms.", "The values leave out spin–orbit coupling.", "The remaining notes are on the crystal's structure and ground state.", "Nearly all the compounds of Po from which the hull is built are copies of like elements' compounds, so a missing competing phase is likelier than usual.", "Without spin–orbit coupling, the gap in r²SCAN of a compound of Pb, Bi or Po can be far wider than the real one, as it is in PbTe and Bi₂Te₃.", "With spin–orbit coupling a gap in r²SCAN is usually too narrow, so it needn't be nearer the real one than the gap without."], "values": {"mean_charges_e": {"Rb": 0.87, "Po": 2.29, "O": -1.25, "H": 0.58}, "charges_of_unlike_sites_e": {"O1": -1.22, "O2": -1.23, "O3": -1.3}, "mean_basin_volumes_Å3": {"Rb": 26.1, "Po": 20.0, "O": 17.5, "H": 2.2}}, "structure": {"cell": {"a": 5.863, "b": 6.975, "c": 6.53, "alpha": 117.89, "beta": 114.54, "gamma": 93.41}, "sites": [["Rb", "2i", 0.1151, 0.3995, 0.2449], ["Po", "2i", 0.3487, 0.0432, 0.6817], ["O", "2i", 0.1462, 0.231, 0.5817], ["O", "2i", 0.3088, 0.8123, 0.2812], ["O", "2i", 0.4646, 0.7038, 0.8749], ["H", "2i", 0.3872, 0.5463, 0.8153]], "relaxed_in": "r²SCAN", "starting_structure": "a guess, made by putting other elements into another crystal's structure, with its cell estimated from like compounds, by learned potentials and a fit to DFT's volumes"}, "ground_state": {"method": "r²SCAN", "program": "our DFT code", "energy_above_hull_meV_per_atom": 0, "magnetic_order": "none"}, "run_times": {"this_property": ["Our DFT code, r²SCAN single point with Bader charges (12 atoms, 240 k-points): 11 s on 16 vCPUs (Intel Xeon)."]}}